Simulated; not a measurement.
{"formula": "Ti2GeSi", "space_group": "Amm2", "property": "orbital make-up of the electronic states", "method": {"name": "r²SCAN, with Löwdin's projections of the states", "program": "our DFT code", "known_error": "In our tests on 61 crystals, our DFT code and VASP agreed within 0.05 eV on a centre and 1 point on a share nine times in ten, but another choice of orbitals often changes a share by 10 to 60% of itself, and typically moves a centre by 0.1 eV, or by 0.3 for an early metal's d and 0.7 for a metal's p."}, "notes": ["Our DFT code projects the states on free atoms' orbitals, made orthogonal by Löwdin's method, and our own script averages over energy, so counts and shares are approximate.", "A shell's centre is the mean energy of the middle 80% of its filled states, over all its element's atoms, and its marks are the means around their 10% and 90% points. Its count includes its share of the bonds, so a formally empty shell has one too.", "Energies are from the Fermi level, and states are counted down to −17 eV. A shell may have gaps between its marks, so its centre is a mean and needn't be a level. Weight in a distant band can pull a mark far out, and the centre too.", "Densities of states are of both spins, and are converged to about 5%, except beside narrow peaks and in dips. Those at the Fermi level are averaged over about 0.1 eV, so beside a steep edge they take in its tail.", "The rest of the states lies in shells that aren't named, such as most elements' outer s, or in no orbital, as between the atoms. Most metals' empty p shells aren't projected on, so their neighbours' counts and shares take in part of that weight."], "structure": {"cell": {"a": 3.633, "b": 3.563, "c": 9.473}, "sites": [["Ti", "2a", 0, 0, 0], ["Ti", "2b", 0.5, 0, 0.2858], ["Ge", "2a", 0, 0, 0.7285], ["Si", "2b", 0.5, 0, 0.5533]], "relaxed_in": "r²SCAN", "starting_structure": "a calculated one from the Alexandria database"}, "values": {"filled_shells": {"Ti 3d": {"electrons_per_atom": 3.1, "centre_eV": -2.05, "lower_mark_eV": -5.5, "upper_mark_eV": -0.4}, "Ge 4s": {"electrons_per_atom": 1.3, "centre_eV": -9.87, "lower_mark_eV": -12.1, "upper_mark_eV": -5.6}, "Ge 4p": {"electrons_per_atom": 3.1, "centre_eV": -4.11, "lower_mark_eV": -8.0, "upper_mark_eV": -1.9}, "Si 3p": {"electrons_per_atom": 3.0, "centre_eV": -3.96, "lower_mark_eV": -8.2, "upper_mark_eV": -1.8}}, "states_at_the_fermi_level_per_eV_per_atom": 0.31, "mean_states_per_eV_per_atom_in_ranges_from_the_fermi_level": {"−1.5 to 0 eV": 0.51, "−0.3 to 0 eV": 0.35, "0 to 0.3 eV": 0.45, "0 to 1.5 eV": 0.79}, "shares_at_the_fermi_level_percent": {"Ti 3d": 86, "Si 3p": 5, "Ge 4p": 4, "the rest": 5}, "states_at_the_fermi_level_per_eV_per_atom_of_its_element": {"Ti 3d": 0.53, "Ge 4s": 0.004, "Ge 4p": 0.046, "Si 3p": 0.057}}, "ground_state": {"method": "r²SCAN", "program": "our DFT code", "energy_above_hull_meV_per_atom": 34, "magnetic_order": "none"}, "notes_on_the_results": {"notes": ["Within 1.5 eV of the Fermi level the density of states, per eV and atom and averaged over about 0.1 eV, is highest (1.34) at the upper end of that range. Within 1.5 eV of the Fermi level it is lowest (0.30) at −0.05 eV."]}, "run_times": {"this_property": ["Our DFT code, r²SCAN single point with density of states (4 atoms, 1,210 k-points, 7,200-point k-mesh for the density of states): 18 s on 16 vCPUs (AMD EPYC)."]}}